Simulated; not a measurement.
{"formula": "Nb2MoO8", "space_group": "P1", "property": "quasiparticle band gap", "method": {"name": "G₀W₀ from r²SCAN, without phonons or spin–orbit coupling, but for the values that name the coupling", "program": "dft", "known_error": "In our tests on 47 oxides of early transition metals, G₀W₀ from r²SCAN was nearly always too wide: by 0.3 eV on average against ten band gaps, and by 1.2 against 37 edges of absorption. With Ti, V or Cr that is probably partly because our basis is incomplete."}, "notes": ["For the gap with spin–orbit coupling, each band edge is moved as the coupling moves it in r²SCAN.", "Excitons absorb light below this gap: by some tens of meV in a covalent semiconductor, by up to several tenths of an eV in an oxide, and by 1 to 4 eV where molecular ions or separate groups, such as NO₂⁻ or VO₄³⁻, hold them.", "The DFT code gives the quasiparticle levels, and our own scripts extrapolate them in plane waves and k-points and interpolate them onto a denser mesh of k-points.", "Coordinates of k are in the reciprocal axes of the conventional cell."], "values": {"band_gap_eV": 3.67, "gap_type": "indirect", "valence_top_at": "zone-boundary point k = (0.5, 0.5, 0)", "conduction_bottom_at": "zone-boundary point k = (0, 0, 0.5)", "least_direct_gap_eV": 4.13, "least_direct_gap_at": "zone-boundary point k = (0, 0.5, 0.5)", "numerical_error_eV": 0.07, "quasiparticle_weight_at_valence_top": 0.74, "quasiparticle_weight_at_conduction_bottom": 0.78, "gap_between_the_same_states_in_r²SCAN_eV": 2.33, "gap_between_the_same_states_with_bare_exchange_eV": 12.3, "band_gap_with_spin_orbit_eV": 3.66, "least_direct_gap_with_spin_orbit_eV": 4.13}, "structure": {"cell": {"a": 3.855, "b": 3.982, "c": 10.274, "alpha": 89.59, "beta": 79.19, "gamma": 89.85}, "sites": [["Nb", "1a", 0, 0, 0], ["Nb", "1a", 0.3686, 0.1323, 0.2625], ["Mo", "1a", 0.2764, 0.1532, 0.6317], ["O", "1a", 0.1059, 0.0658, 0.8135], ["O", "1a", 0.238, 0.5828, 0.6315], ["O", "1a", 0.2877, 0.0742, 0.4492], ["O", "1a", 0.3681, 0.5784, 0.2603], ["O", "1a", 0.4761, 0.0607, 0.0486], ["O", "1a", 0.7226, 0.0939, 0.6315], ["O", "1a", 0.8936, 0.072, 0.2135], ["O", "1a", 0.9983, 0.5542, 0.0014]], "relaxed_in": "r²SCAN", "starting_structure": "a calculated one from the Alexandria database"}, "ground_state": {"method": "r²SCAN", "program": "dft", "energy_above_hull_meV_per_atom": 14, "band_gap_eV": 2.33, "magnetic_order": "none"}, "notes_on_the_results": {"notes": ["On 36 k-points, with the screening and the empty bands cut off at 100 eV, G₀W₀'s gap is an unconverged 3.49 eV. Extrapolating the mesh, from 16 and 36 points, changes that by +0.01 eV. Extrapolating the basis, by runs with harder PAW files and cutoffs of up to 260 eV on a coarser mesh, and by a remainder that is fitted to higher cutoffs in small cells, changes it by +0.16 eV. An edge lies between the mesh's points, where the correction is interpolated. The numerical error is about ±0.07 eV, mostly from the basis.", "Spin–orbit coupling changes r²SCAN's gap by under 0.02 eV."]}, "run_times": {"this_property": ["G₀W₀@r²SCAN quasiparticle energies with their ground state, 5 runs (11 atoms): from 12 s (4 k-points, 396 bands, 100 eV screening cutoff) to 2.0 min (4 k-points, 1,519 bands, 260 eV screening cutoff) on 4 vCPUs (AMD EPYC), summing to 3.9 min.", "G₀W₀@r²SCAN quasiparticle energies with their ground state (11 atoms, 36 k-points, 396 bands, 100 eV screening cutoff): 42 s on 16 vCPUs (AMD EPYC).", "r²SCAN single point with band energies (11 atoms, 60 k-points, bands at 23 k-points): 13 s on 4 vCPUs (AMD EPYC).", "r²SCAN+SOC single point with band energies (11 atoms, 60 k-points, with a search for the band edges over many further k-points): 15 s on 16 vCPUs (AMD EPYC).", "Together these used 32 vCPU-minutes."]}}